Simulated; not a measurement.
{"formula": "C18H38N4O8", "space_group": "P-1", "property": "effective masses", "method": {"name": "r²SCAN+rVV10 without spin–orbit coupling or phonons, as the bare bands' conductivity masses, averaged over each edge's carriers at 300 K", "program": "The DFT code and BoltzTraP2 26.3.1"}, "notes": ["A carrier's mass is the harmonic mean over directions.", "The distance to the next band is the least at one k-point, among the states within 0.1 eV of the edge.", "A density-of-states mass gives the effective density of states at 300 K, and can lie under the conductivity mass where a band isn't parabolic.", "Values are capped at 50 mₑ. A heavier mass is only rough, and the interpolation's noise can make it far too light.", "Coordinates of k are in the reciprocal axes of the conventional cell.", "The remaining notes are on the crystal's structure and ground state.", "In a crystal of molecules, the gap in r²SCAN+rVV10 was typically 35 to 45% narrower than by G₀W₀ in our tests."], "structure": {"cell": {"a": 5.758, "b": 7.625, "c": 12.574, "alpha": 76.97, "beta": 81.78, "gamma": 78.29}, "sites": [["C", "2i", 0.0018, 0.2376, 0.0507], ["C", "2i", 0.0787, 0.5563, 0.9578], ["C", "2i", 0.166, 0.8694, 0.8678], ["C", "2i", 0.1834, 0.3787, 0.3667], ["C", "2i", 0.2972, 0.6633, 0.3872], ["C", "2i", 0.3128, 0.5997, 0.1985], ["C", "2i", 0.3484, 0.514, 0.3184], ["C", "2i", 0.4464, 0.81, 0.339], ["C", "2i", 0.4563, 0.7519, 0.1543], ["H", "2i", 0.0015, 0.2029, 0.9706], ["H", "2i", 0.0774, 0.5258, 0.8767], ["H", "2i", 0.1075, 0.7241, 0.3889], ["H", "2i", 0.1233, 0.6548, 0.1927], ["H", "2i", 0.1507, 0.7768, 0.6109], ["H", "2i", 0.184, 0.1964, 0.0736], ["H", "2i", 0.1804, 0.9388, 0.6604], ["H", "2i", 0.1808, 0.1282, 0.4702], ["H", "2i", 0.2119, 0.9462, 0.2214], ["H", "2i", 0.2636, 0.5184, 0.9776], ["H", "2i", 0.3332, 0.6044, 0.472], ["H", "2i", 0.3526, 0.2995, 0.8446], ["H", "2i", 0.3662, 0.4952, 0.1485], ["H", "2i", 0.4063, 0.9193, 0.3848], ["H", "2i", 0.3629, 0.2459, 0.6627], ["H", "2i", 0.4216, 0.8189, 0.0703], ["H", "2i", 0.4617, 0.188, 0.4292], ["H", "2i", 0.4894, 1.0003, 0.1903], ["H", "2i", 0.4663, 0.5553, 0.6758], ["O", "2i", 0.0316, 0.5832, 0.6483], ["O", "2i", 0.0809, 0.9942, 0.7905], ["O", "2i", 0.2136, 0.8929, 0.5919], ["O", "2i", 0.3842, 0.8292, 0.8807], ["N", "2i", 0.2803, 0.2234, 0.43], ["N", "2i", 0.3948, 0.8915, 0.2241]], "relaxed_in": "r²SCAN+rVV10", "starting_structure": "a measured one from the Crystallography Open Database"}, "values": {"electron_mass_mₑ": 5.7, "electron_masses_by_direction_mₑ": {"at 9° from b": 2.8, "at 11° from the normal to the bc plane": 6.3, "normal to the ab plane": "over 50"}, "electron_density_of_states_mass_mₑ": 4.7, "effective_density_of_conduction_states_at_300_K_per_cm3": 2.6e+20, "conduction_bottom_at": "zone-boundary point k = (0, 0.5, 0.5)", "distance_to_the_next_conduction_band_eV": 0.02, "hole_mass_mₑ": 9.0, "hole_masses_by_direction_mₑ": {"along a": 3.3, "at 4° from the normal to the ac plane": 39, "at 9° from c": "over 50"}, "hole_density_of_states_mass_mₑ": 12, "effective_density_of_valence_states_at_300_K_per_cm3": 1e+21, "valence_top_at": "zone-boundary point k = (0.5, 0, 0)", "distance_to_the_next_valence_band_eV": 0.0}, "ground_state": {"method": "r²SCAN+rVV10", "program": "dft", "energy_above_hull_meV_per_atom": 76, "magnetic_order": "none"}, "notes_on_the_results": {"notes": ["Electrons, whose edge lies at the zone-boundary point k = (0, 0.5, 0.5): 2.80 mₑ at 9° from b, 6.33 at 11° from the normal to the bc plane and 68 normal to the ab plane, with a harmonic mean of 5.66. Their density-of-states mass, with all bands and valleys, is 4.73 mₑ. At the edge's own wavevector, the next band lies 0.09 eV higher. Among the states within 0.1 eV of the edge, that vertical distance falls to about 0.02 eV.", "Holes, whose edge lies at the zone-boundary point k = (0.5, 0, 0): 3.32 mₑ along a, 39.2 at 4° from the normal to the ac plane and 150 at 9° from c, with a harmonic mean of 9.01. Their density-of-states mass, with all bands and valleys, is 11.6 mₑ. At the edge's own wavevector, the next band lies 0.02 eV lower. Among the states within 0.1 eV of the edge, that vertical distance falls to zero.", "The remaining notes are on the crystal's structure and ground state.", "Its volume ends 7% smaller than in the measured structure from which it began. The calculation leaves out thermal and zero-point expansion."], "on_the_method": {"known_error": "We have no test on crystals of molecules or on bands as narrow as its electrons' and holes', whose masses depend strongly on the functional, and whose real carriers often hop as small polarons."}}, "run_times": {"this_property": ["r²SCAN+rVV10 single point with band energies, 5 runs (68 atoms, 24 k-points): from 5 s (bands at 1 k-point) to 49 s (bands at 320 k-points) on 16 vCPUs (AMD EPYC), summing to 2.5 min.", "BoltzTraP2, band interpolation and Boltzmann transport (68 atoms, 9 bands, 312 irreducible k-points): 3 s on 4 vCPUs (AMD EPYC).", "Together these used 40 vCPU-minutes."]}}